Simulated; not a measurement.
{"formula": "KWO(P2O7)", "space_group": "P2_1/c", "property": "a calculation that gave no result", "of": {"calculation": "magnetocrystalline anisotropy", "settings": {"functional": "r2SCAN", "self-consistent": false}}, "method": {"name": "magnetocrystalline anisotropy, for the crystal as relaxed in r²SCAN+U (U = 3 eV on W)", "program": "dft"}, "notes": ["The remaining notes are on the crystal's structure and ground state.", "The gap in r²SCAN+U may be too narrow, but a U on Mo or W can also open a gap in a crystal that is really a metal.", "The magnetic orders were compared without spin–orbit coupling, which is strong on W, and can change which is lowest.", "r²SCAN+U can choose the wrong magnetic order, or give one to a crystal that really has none.", "A U can give moments to a compound with one d electron that really has none, as it does the metal SrVO₃, and VO₂, whose ions really pair."], "caution": "The crystal's structure or ground state is in some doubt; see the notes after the results.", "structure": {"cell": {"a": 5.063, "b": 11.814, "c": 12.566, "beta": 112.68}, "sites": [["K", "4e", 0.1765, 0.1299, 0.4491], ["W", "4e", 0.4068, 0.1179, 0.1676], ["P", "4e", 0.1126, 0.0655, 0.867], ["P", "4e", 0.1155, 0.6942, 0.849], ["O", "4e", 0.0435, 0.2107, 0.118], ["O", "4e", 0.0691, 0.1758, 0.7877], ["O", "4e", 0.1416, 0.5881, 0.9147], ["O", "4e", 0.1854, 0.5298, 0.6427], ["O", "4e", 0.2445, 0.5261, 0.3186], ["O", "4e", 0.2994, 0.1073, 0.985], ["O", "4e", 0.4074, 0.7374, 0.8549], ["O", "4e", 0.497, 0.1285, 0.3127]], "relaxed_in": "r²SCAN+U (U = 3 eV on W)", "starting_structure": "a measured one from the Crystallography Open Database"}, "ground_state": {"method": "r²SCAN+U", "program": "dft", "energy_above_hull_meV_per_atom": 0, "magnetic_order": "ferromagnetic", "kind_of_order_is_decided_in_this_method": false}, "notes_on_the_results": {"notes": ["The anisotropy is not settled, since second variation couldn't be solved, and self-consistent runs alone aren't made for an order of so low a symmetry. The finest k-mesh has 12 points, with a smearing of 0.05 eV.", "The remaining notes are on the crystal's structure and ground state.", "The magnetic order is undecided, since the lowest states are too close to rank with confidence.", "The gap depends on the order: in r²SCAN+U and on the same k-points, another state, with opposed spins and no net moment, has a gap that is 0.05 eV wider."]}, "run_times": {"this_calculation": ["r²SCAN single point with force-theorem magnetic anisotropy, stopped by an error (48 atoms, 12 k-points, spin-polarised): 1.9 min on 16 vCPUs (AMD EPYC).", "r²SCAN single point (48 atoms, 12 k-points, spin-polarised): 47 s on 16 vCPUs (AMD EPYC).", "pymatgen, Ewald sums of magnetic dipoles: 1 s on 4 vCPUs (AMD EPYC).", "Together these used 43 vCPU-minutes."]}}